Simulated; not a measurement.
{"formula": "La5Fe2Bi", "space_group": "Fmmm", "property": "magnetic moments under pressure", "method": {"name": "r²SCAN, from cells of slightly less and more volume with the shape and atoms relaxed, at 0 K", "program": "dft", "known_error": "In our tests of r²SCAN on three strongly magnetic metals, the net moment's fall with pressure was within 12% of the measured one in two of them, but three times too small in YFe₂, and in 29 crystals whose d ln m/d ln V was 1 or more, another meta-GGA found no magnetic order in half, and typically differed by a factor of two in the rest."}, "notes": ["The values leave out spin–orbit coupling.", "The remaining notes are on the crystal's structure and ground state.", "r²SCAN puts the magnetic metals Cr, Fe and Co too low in energy beside many of their compounds, so one that has been made can seem unstable, most of all where that element is among its competing phases.", "r²SCAN can give a metal moments that are too large, or that the real one lacks, and can choose the wrong order."], "caution": "The crystal's structure or ground state is in some doubt; see the notes after the results.", "values": {"log_moment_slope_with_log_volume": 1.02, "hydrostatic_bulk_modulus_GPa": 38.5}, "structure": {"cell": {"a": 11.469, "b": 11.614, "c": 14.637}, "sites": [["La", "8e", 0.25, 0.25, 0], ["La", "16m", 0, 0.1596, 0.1277], ["La", "16n", 0.1627, 0, 0.3563], ["Fe", "8g", 0.1463, 0, 0], ["Fe", "8h", 0, 0.392, 0], ["Bi", "8f", 0.25, 0.25, 0.25]], "relaxed_in": "r²SCAN", "starting_structure": "a guess, made by putting other elements into a known structure and scaling its cell"}, "ground_state": {"method": "r²SCAN", "program": "dft", "energy_above_hull_meV_per_atom": 131, "magnetic_order": "antiferromagnetic"}, "notes_on_the_results": {"notes": ["With 2% less and more volume (steps of 0.02 in ln V), and the shape and atoms relaxed, in the same magnetic order, the pressure changes by +0.79 and −0.75 GPa, which is a bulk modulus of 38.5 GPa. Each 1% of volume changes a by 0.27%, b by 0.19% and c by 0.54%.", "The integral of the spin density's size, which is 1.24 μB per atom, changes by −2.12% when squeezed and by +1.97% when stretched, so d ln m/d ln V is 1.02.", "The remaining notes are on the crystal's structure and ground state.", "The crystal's relaxation began in space group I4/mcm with 16 atoms in the primitive cell, and didn't keep that symmetry.", "Started from a learned potential's guess instead, DFT relaxes the crystal into another form, with space group I4/mcm and 30.50 Å³ per atom, which is 8 meV per atom lower, and which the energy above the hull doesn't count."]}, "run_times": {"this_property": ["r²SCAN relaxation in a fixed cell, 6 runs (32 atoms, 108 k-points, spin-polarised): from 3.8 min (2 steps) to 7.7 min (3 steps) on 16 vCPUs (Intel Xeon), summing to 34 min."]}}